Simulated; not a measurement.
{"formula": "TlVI3", "space_group": "C2/c", "property": "Bader charges", "method": {"name": "r²SCAN+U+rVV10 (U = 1 eV on V), with Bader's analysis of the density", "program": "our DFT code", "known_error": "In our tests on over 100 crystals, our DFT code's and VASP's mean charges of an element differed by 0.01 e in the median, and by about 0.3 e at most, in perchlorates, where our DFT code's match a calculation with all the electrons."}, "notes": ["A Bader charge is not an oxidation state: in a salt it's usually smaller, and in an alloy it also counts how the atoms share the space.", "Our own script averages the atoms' charges, and gives any maximum of the density on a bond between two like atoms of a non-metal or metalloid to those atoms.", "The values leave out spin–orbit coupling.", "The remaining notes are on the crystal's structure and ground state.", "In our tests on five chlorides and bromides, the gap in r²SCAN with a U was up to 1.5 eV too narrow.", "With spin–orbit coupling a gap in r²SCAN+U+rVV10 is usually too narrow, so it needn't be nearer the real one than the gap without.", "r²SCAN+U+rVV10 can choose the wrong magnetic order, or give one to a crystal that really has none."], "caution": "The crystal's structure or ground state is in some doubt; see the notes after the results.", "values": {"mean_charges_e": {"Tl": 0.65, "V": 1.21, "I": -0.62}, "mean_basin_volumes_Å3": {"Tl": 33.7, "V": 13.1, "I": 43.5}}, "structure": {"cell": {"a": 7.641, "b": 14.013, "c": 6.858, "beta": 105.14}, "sites": [["Tl", "4e", 0, 0.2822, 0.25], ["V", "4a", 0, 0, 0], ["I", "4e", 0, 0.8341, 0.25], ["I", "8f", 0.2318, 0.4211, 0.669]], "relaxed_in": "r²SCAN+U+rVV10 (U = 1 eV on V)", "starting_structure": "a calculated one from the Alexandria database"}, "ground_state": {"method": "r²SCAN+U+rVV10", "program": "our DFT code", "energy_above_hull_meV_per_atom": 36, "magnetic_order": "antiferromagnetic"}, "notes_on_the_results": {"notes": ["The remaining notes are on the crystal's structure and ground state.", "The crystal's relaxation began in space group C2/m with 10 atoms in the primitive cell, and didn't keep that symmetry.", "Another structure of this formula, one built by analogy with a form of TlMnI₃, in space group Pnma, lies 33 meV per atom below the crystal.", "The ground state's band edges weren't searched for again with spin–orbit coupling, so its gap with that may be too wide."]}, "run_times": {"this_property": ["Our DFT code, r²SCAN+U+rVV10 single point with Bader charges (20 atoms, 72 k-points, spin-polarised): 77 s on 16 vCPUs (AMD EPYC)."]}}